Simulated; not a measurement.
{"formula": "MgHgTe2", "space_group": "I-42d", "property": "point defect", "of": {"defect": "Li on Mg's site"}, "method": {"name": "r²SCAN+rVV10 supercell at one k-point, searched from several starting structures in PBEsol, corrected for its size, and set against HSE06's band edges", "program": "VASP 6.6.1, with our DFT code for the band edges and the permittivity, and pydefect 0.10.1 for the correction", "known_error": "Twenty-four acceptors' levels were 0.26 eV from measured ones on average, and mostly too deep; formation energies were 0.5 eV off for Schottky and Frenkel pairs, nearly all in halides, and a like calculation of neutral oxygen vacancies was 0.8 eV off."}, "notes": ["Charges from +1 to −1 were calculated, in a supercell of 48 atoms whose images lie 12.1 Å apart. There, at one mean-value k-point, away from Γ, VASP relaxed nine defect structures with PBEsol, and then, with r²SCAN+rVV10, the best at each charge that the defect held. A relaxation stops, often at its first step in the second functional, once it is predicted to gain under 4 meV more in the first or 8 meV in the second, and that gain is counted. One that runs out of steps may have up to 50 meV left. The size correction (after Kumagai and Oba) uses a static permittivity of 12.3 to 13.8 by axis.", "This Li has no valence electron left to give once the defect's charge is −1, so at +1 the further holes are on the host's atoms. Only the nearest neighbours are listed, so longer bonds may be left out.", "The remaining notes are on the crystal's structure and ground state.", "The gap in r²SCAN+rVV10 is typically 20 to 30% too narrow, by our tests.", "With spin–orbit coupling a gap in r²SCAN+rVV10 is usually too narrow, so it needn't be nearer the real one than the gap without."], "caution": "Some of these results are doubtful; see the notes after them.", "structure": {"cell": {"a": 6.464, "c": 13.029}, "sites": [["Mg", "4a", 0, 0, 0], ["Hg", "4b", 0, 0, 0.5], ["Te", "8d", 0.2431, 0.25, 0.125]], "relaxed_in": "r²SCAN+rVV10", "starting_structure": "a calculated one from the Alexandria database"}, "values": {"host_band_gap_eV": 1.63, "stable_charges": [1, -1], "transition_levels": [{"charges": "+1/-1", "above_valence_band_eV": 0.2, "below_conduction_band_eV": 1.43}], "formation_energy_with_fermi_level_at_valence_band_top_eV": {"+1": 0.66, "-1": 1.07}, "formation_energy_with_fermi_level_in_mid_gap_eV": 0.25, "growth_for_these_energies": {"favours_the_defect": "most", "chemical_potentials_from_elements_at_0_K_eV": {"Li": -1.72, "Mg": -1.97}, "in_equilibrium_with": ["the phases into which the crystal would decompose, in its place", "solid MgTe from the Materials Project", "solid Li₂Te from the Materials Project", "solid MgTe₂ from the Materials Project"]}}, "ground_state": {"method": "r²SCAN+rVV10", "program": "our DFT code", "energy_above_hull_meV_per_atom": 15, "magnetic_order": "none"}, "notes_on_the_results": {"notes": ["Aligned by the mean electrostatic potential, HSE06's valence-band top lies 0.24 eV below r²SCAN+rVV10's, and its conduction-band bottom 0.14 eV above r²SCAN+rVV10's, whose gap is 1.25 eV with the supercell's settings. These values leave out spin–orbit coupling, which narrows the ground state's gap by 0.24 eV. Unless it is said below, a deep level stays put while those edges move, so its depth changes by that edge's shift.", "The level (+1/−1) takes more than one electron at once (negative U), and there the charge 0 lies 0.15 eV higher by a hydrogen-like estimate.", "At a charge of −1, it has 4 Te at 2.69 Å, where Mg had 4 Te at 2.78 Å. At a charge of +1, it has 4 Te at 2.61 to 2.77 Å, where Mg had 4 Te at 2.78 Å, and lies 0.5 Å off the site, and 2 Te atoms have moved 0.9 Å off their sites, and two Te have formed a bond of 2.84 Å.", "These energies put the crystal 15 meV per atom above its competing phases of other formulas, which is within the functional's error, so it is taken as level with them, which narrows the chemical potentials' range or fixes them.", "With the Fermi level less than 0.56 eV below the conduction-band bottom its energy is below zero, so it would form until it had pushed the Fermi level back.", "Another form of this crystal is 3 meV per atom lower, so this one may be unstable to a distortion that this supercell can't hold."]}, "run_times": {"this_property": ["Our DFT code, r²SCAN single point, 2 runs (8 atoms): 9 s (32 k-points) and 13 s (147 k-points) on 4 vCPUs (AMD EPYC).", "Our DFT code, r²SCAN single point with band energies, 3 runs (8 atoms): from 9 s (32 k-points, bands at 3 k-points) to 14 s (75 k-points, bands at 4 k-points) on 4 vCPUs (AMD EPYC), summing to 36 s.", "Our DFT code, HSE06 single point (8 atoms, 75 k-points): 50 s on 16 vCPUs (AMD EPYC).", "Our DFT code, r²SCAN DFPT Γ-point phonons, permittivity and Born charges with their ground state (8 atoms, 75 k-points, further k-points of its own for the field's response): 32 s on 16 vCPUs (AMD EPYC).", "pydefect, finite-size charge corrections, 8 runs: 2 to 3 s each on 4 vCPUs (AMD EPYC), summing to 17 s.", "Its runs, timed or not, include those on the perfect crystal, and any on an element, but not those behind its hull of competing phases."]}}